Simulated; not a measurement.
{"film": "amorphous In–Ga oxide (In:Ga = 1:5)", "defect": "an oxygen vacancy", "method": "Plane-wave PAW DFT in VASP 6.6.1, with the potentials In_d, Ga_d_GW, Zn, O and H, at 450 eV, in a periodic amorphous cell of about 72 metal atoms, made self-consistent at the one k-point (¼, ¼, ¼). Each run begins with a rough one in PBEsol, which in a charged cell gives a BRMIX warning, as it starts from neutral atoms. Every run is a single point at a structure that r²SCAN relaxed in our DFT code, in a cell that a learned potential had quenched. A defect's structure is a minimum from a search about one site. It needn't be the lowest there, nor its charge the stable one. The cell has one defect for about 100 O, and a uniform background cancels any charge. Its O are matched to the perfect film's by the least movement, which also names any vacant site, and a distance from the defect is from the nearest of that site and its H. r²SCAN and LAK are meta-GGAs, and HSE06 is a screened hybrid. A quadrupole coupling, as NMR sees it, is C_Q = eQV_zz/h, where V_zz is the largest principal value in size of the electric field gradient at the nucleus, with the atoms at rest and no spin. η is that tensor's asymmetry, from 0 to 1, and near 1 the sign of C_Q means little. Q is 2.85783 for ²H, −25.58 for ¹⁷O, 772 for ¹¹⁵In, 107 for ⁷¹Ga and 122 for ⁶⁷Zn, in mb (Pyykkö, Mol. Phys. 116, 1328, 2018), the last good to 8%. The cores are frozen, so their polarisation is left out. The atoms described are any H, any hydroxyl's O, the nearest metal to any H on metal and, where electrons are trapped, the nearby metal or pair of metals whose spheres gain most s electrons in r²SCAN. Beside an H, those must also match the metals that hold the electrons in our DFT code. If that leaves no O or no metal, the most changed one is added, which is that within 4 Å whose 1s level the defect moves most, up or down. In, Ga and Zn count as bonded to O within 2.65, 2.35 and 2.5 Å, and to H within 2.45, 2.2 and 2.25, and H to O within 1.3.", "film's_making": "The film is modelled by 8 cubic, periodic and stoichiometric cells of 180 atoms, with no surface and no hydrogen of their own. A learned potential cooled each from a melt, at 10 K/ps from 1,900 to 700 K, at no pressure. r²SCAN relaxed the cells to zero pressure, though a cube keeps a shear stress of about 1 GPa, and aged them: it put a vacancy (neutral, and +2) or a proton at each O, or a hydride beside each metal atom, relaxed, undid that and relaxed again, and kept any form that was over 0.04 eV lower with no O–O or metal–metal bond. A wider search can still find lower ones. A sputtered or ALD film isn't made so, and its structure may differ.", "known_errors": "Against PySCF's r²SCAN with all electrons in 11 small molecules, the gradients at In, Ga and Zn were on average 10 to 12% too small with the usual potentials, and 2 to 4% with semicore ones, which free the next s and p shells. With either they were about 4% too small at O, and 3% too large at H. In four cells of amorphous InGaZnO₄, semicore potentials raised In's by 10%, Ga's by 9% and Zn's by 4%. No value here is corrected for that. In five defects' cells with the usual potentials, a cutoff of 600 eV or four k-points moved an element's in r²SCAN by under 1% on average. No larger cell was tried, and no second code has repeated a film.", "lab_check": "Against seven measured couplings of Zn, Ga and O in crystalline oxides and hydroxides, r²SCAN's median miss was 20%, which misses our bar of 15%, LAK's 20% and HSE06's 18%. r²SCAN's were 20 to 26% too small at three Ga, 43% at the one Zn, and up to 17% too large at three O. With semicore potentials, which we tried afterwards, its median miss was 18%. We found none at In or H, or in a film.", "series": "Quadrupole couplings: oxygen vacancies in amorphous In–Ga oxide (In:Ga = 1:5)", "cell": {"name": "cell 2, site 84", "atoms_with_no_defect": "In12 Ga60 O108", "side_Å": 12.98, "film's_density_g/cm³": 5.5}, "charge": "0", "metals_about_the_vacant_site_in_the_perfect_film": "In2Ga2", "atoms_within_4_Å_of_the_defect_or_described_below,_by_their_numbers_in_this_cell,_xyz_in_Å": "the vacant site: 0.00 0.00 0.00; In 1: 1.18 1.53 -0.51; In 6: -0.86 1.00 1.54; Ga 24: 1.55 -0.94 1.00; O 83: 0.36 -2.33 0.69; Ga 22: -1.10 -2.21 -0.56; O 177: 2.01 -1.36 -1.30; O 73: 0.86 -0.18 2.63; O 134: 2.58 0.65 0.85; O 172: -2.33 1.68 0.13; O 155: -2.60 -1.30 -0.19; O 121: 0.60 0.73 -2.80; Ga 58: 0.89 -1.11 -2.74; O 157: -0.67 -2.02 -2.34; O 105: 1.11 2.76 1.36; In 0: -1.38 2.08 -2.23; O 152: 0.21 3.11 -1.56; O 148: -2.65 0.49 -2.38; O 80: -2.36 0.14 2.82; O 111: 2.96 1.72 -1.69; O 153: 3.20 -1.87 0.95; Ga 16: 2.34 1.74 2.58; In 10: -3.91 0.39 -0.67", "nuclei": [{"nucleus": "¹⁷O of atom 105", "is": "the most changed O within 4 Å", "neighbours_(and_how_many_O_each_metal_has)": "Ga at 1.83 Å (4 O), Ga at 2.01 Å (5 O), In at 2.24 Å (5 O)", "from_the_defect_Å": 3.27, "in_the_perfect_film": "Ga at 1.88 Å (4 O), Ga at 2.08 Å (6 O), In at 2.25 Å (6 O), In at 2.40 Å (6 O)", "moved_from_there_Å": 0.25, "in_the_perfect_film_in_r²SCAN": {"C_Q_MHz": -4.09, "η": 0.84}, "C_Q_MHz": {"r²SCAN": -4.75, "LAK": -4.58, "HSE06": -4.87}, "η": {"r²SCAN": 0.79, "LAK": 0.75, "HSE06": 0.79}}, {"nucleus": "¹¹⁵In of atom 6", "is": "a metal with a share of the trapped electrons", "neighbours": "O at 2.15, 2.15, 2.28 and 2.35 Å; nearest metal In at 2.94 Å", "from_the_defect_Å": 2.03, "in_the_perfect_film": "O at 2.12, 2.13, 2.15, 2.21, 2.28 and 2.40 Å; nearest metal Ga at 3.10 Å", "moved_from_there_Å": 0.14, "s_electrons_gained_in_r²SCAN": 0.13, "in_the_perfect_film_in_r²SCAN": {"C_Q_MHz": 156, "η": 0.65}, "C_Q_MHz": {"r²SCAN": 259, "LAK": 260, "HSE06": 275}, "η": {"r²SCAN": 0.68, "LAK": 0.75, "HSE06": 0.72}}, {"nucleus": "¹¹⁵In of atom 1", "is": "a metal with a share of the trapped electrons", "neighbours": "O at 2.13, 2.14, 2.15, 2.24 and 2.49 Å; nearest metal Ga at 2.92 Å", "from_the_defect_Å": 2.0, "in_the_perfect_film": "O at 2.09, 2.10, 2.11, 2.17, 2.25 and 2.39 Å; nearest metal Ga at 2.92 Å", "moved_from_there_Å": 0.24, "s_electrons_gained_in_r²SCAN": 0.08, "in_the_perfect_film_in_r²SCAN": {"C_Q_MHz": 242, "η": 0.52}, "C_Q_MHz": {"r²SCAN": 225, "LAK": 228, "HSE06": 239}, "η": {"r²SCAN": 0.29, "LAK": 0.33, "HSE06": 0.3}}], "other_atoms_within_4_Å": {"columns": "the atom (and its neighbours), its distance from the defect in Å, C_Q in MHz in the perfect film in r²SCAN, the same here in r²SCAN, LAK and HSE06, and η here in r²SCAN", "rows": ["Ga 24 (4 O, was 6 O) 2.07 27.2 29.2 29.2 30.1 0.73", "O 83 (Ga3) 2.45 5.12 6.47 6.07 6.64 0.36", "Ga 22 (4 O, was 5 O) 2.53 25.6 24.9 25.0 25.6 0.39", "O 177 (Ga2, was Ga3) 2.75 -4.98 5.27 4.91 5.43 0.89", "O 73 (InGa2, was InGa3) 2.78 -3.14 4.02 3.83 4.12 0.82", "O 134 (InGa3) 2.79 1.59 2.33 2.21 2.35 0.91", "O 172 (In3Ga) 2.87 2.50 2.51 2.26 2.62 0.46", "O 155 (In2Ga) 2.92 5.04 5.14 4.75 5.39 0.80", "O 121 (In2Ga2) 2.96 3.39 3.70 3.51 3.86 0.57", "Ga 58 (4 O) 3.09 -6.0 -4.7 -4.6 -4.8 0.30", "O 157 (InGa2) 3.16 5.71 5.79 5.46 6.00 0.55", "In 0 (6 O) 3.35 -429 -417 -414 -439 0.24", "O 152 (In2Ga) 3.49 5.41 5.13 4.74 5.31 0.37", "O 148 (In2Ga) 3.59 5.88 5.70 5.29 5.93 0.64", "O 80 (InGa2) 3.68 5.41 5.46 5.08 5.68 0.58", "O 111 (InGa2) 3.82 5.43 5.41 5.02 5.61 0.72", "O 153 (Ga4) 3.83 2.35 2.69 2.57 2.74 0.51", "Ga 16 (5 O, was 6 O) 3.89 8.2 10.8 11.1 11.1 0.62", "In 10 (6 O) 3.99 98 -113 -113 -117 0.44"]}, "run_times": ["r²SCAN ground state, with core levels and field gradients, in VASP, 2 runs (179 to 180 atoms): 579 to 622 s each on 16 vCPUs (Intel Xeon).", "LAK ground state, with core levels and field gradients, in VASP (179 atoms): 838 s on 16 vCPUs (AMD EPYC).", "HSE06 ground state, with core levels and field gradients, in VASP (179 atoms): 2,979 s on 16 vCPUs (AMD EPYC)."]}